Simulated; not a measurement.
{"formula": "La2MoO6", "space_group": "I4_1/acd", "property": "Seebeck coefficient against doping and temperature", "of": {"carriers": "electrons"}, "method": {"name": "Boltzmann equation at a constant relaxation time, on r²SCAN's bands with spin–orbit coupling", "program": "The DFT code and BoltzTraP2 26.3.1", "known_error": "In our only tests with gaps over 1 eV in r²SCAN, on three oxides and TiCoSb, whose gaps reach 2.2 eV, it fell short of all 14 measured coefficients, typically by a third. Our checks add no k-points between the lines that a note describes, so a value can occasionally be off by several times what they show, above all where many bands cross near an edge, as in a supercell."}, "notes": ["Each mass is that of one parabolic band with as many electrons and the same conductivity or Seebeck coefficient.", "While one sign of carrier conducts, the coefficient depends on how the relaxation time changes with energy, and not on its length. The second set of values has scattering in proportion to the density of states, which in doped crystals missed measurements by more, nearly always falling short, and sometimes had the wrong sign.", "Doping only moves the Fermi level in the static crystal's bands, which is crude at 10²¹ per cm³. Phonon drag and polarons are left out, and whether the crystal can be so doped or so heated isn't calculated.", "The remaining notes are on the crystal's structure and ground state.", "In a wide-gap oxide of Ti, V, Nb, Ta, Mo or W, the gap in r²SCAN is typically 0 to 15% below the measured edge of absorption, by our tests."], "caution": "Some of these results are doubtful; see the notes after them.", "values": {"net_doping_per_cm3": [1e+18, 1e+19, 1e+20, 1e+21], "seebeck_coefficient_microvolt_per_K": {"300 K": [-658, -460, -262, -70], "600 K": [-732, -534, -336, -148], "900 K": [-794, -596, -398, -209]}, "seebeck_coefficient_with_scattering_by_density_of_states_microvolt_per_K": {"300 K": [-651, -453, -255, -52], "600 K": [-708, -509, -311, -113], "900 K": [-762, -563, -365, -172]}, "seebeck_coefficient_by_axis_microvolt_per_K": {"a": {"300 K": [-657, -459, -261, -69], "600 K": [-730, -532, -335, -146], "900 K": [-794, -595, -398, -208]}, "c": {"300 K": [null, null, null, null], "600 K": [null, null, null, null], "900 K": [null, null, null, null]}}, "conductivity_over_relaxation_time_1e18_per_ohm_m_s": {"300 K": [0.0088, 0.088, 0.87, 7.7], "600 K": [0.0059, 0.059, 0.58, 4.6], "900 K": [0.0037, 0.037, 0.36, 3.2]}, "conductivity_over_relaxation_time_by_axis_1e18_per_ohm_m_s": {"a": {"300 K": [0.013, 0.13, 1.3, 11], "600 K": [0.0087, 0.086, 0.85, 6.8], "900 K": [0.0054, 0.054, 0.53, 4.6]}, "c": {"300 K": [null, null, null, null], "600 K": [null, null, null, null], "900 K": [null, null, null, null]}}, "fermi_level_above_the_conduction_band_bottom_eV": {"300 K": [-0.14, -0.08, -0.02, 0.08], "600 K": [-0.34, -0.22, -0.1, 0.04], "900 K": [-0.58, -0.4, -0.22, -0.03]}, "conductivity_mass_in_electron_masses": {"300 K": [3.2, 3.2, 3.2, 3.7], "600 K": [4.8, 4.8, 4.9, 6.1], "900 K": [7.6, 7.6, 7.7, 8.9]}, "seebeck_mass_in_electron_masses": {"300 K": [3.6, 3.6, 3.5, 2.4], "600 K": [3.2, 3.2, 3.1, 3.0], "900 K": [3.4, 3.4, 3.4, 3.4]}, "highest_power_factor_over_relaxation_time_1e10_W_per_m_K2_s": {"300 K": 7.3, "600 K": 11, "900 K": 14}, "doping_at_that_power_factor_per_cm3": {"300 K": 3e+20, "600 K": 6e+20, "900 K": 1e+21}, "seebeck_coefficient_at_that_power_factor_microvolt_per_K": {"300 K": -173, "600 K": -186, "900 K": -209}, "gap_of_these_bands_eV": 3.05}, "structure": {"origin_choice": 2, "cell": {"a": 5.8, "c": 32.116}, "sites": [["La", "16d", 0, 0.25, 0.0385], ["Mo", "8a", 0, 0.25, 0.375], ["O", "16e", 0.2439, 0, 0.25], ["O", "32g", 0.1667, 0.0816, 0.8398]], "relaxed_in": "r²SCAN", "starting_structure": "a calculated one from the Materials Project"}, "ground_state": {"method": "r²SCAN", "program": "dft", "energy_above_hull_meV_per_atom": 0, "magnetic_order": "none"}, "notes_on_the_results": {"notes": ["The bands have a gap of 3.05 eV, against a gap of 3.05 eV without spin–orbit coupling. r²SCAN puts empty f bands too low and filled ones too high, so these results would be unreliable if the narrow f bands of La lay near a band edge, which this calculation doesn't tell.", "The sums count the calculated bands' states within 1.2 eV of the band edges, with BoltzTraP2's limit on the Fermi function's argument (fd._FD_XMAX) set to 60. For the second set, our script finds the mean squared velocity at each energy in bins of 0.005 meV, on up to eight randomly shifted k-meshes.", "BoltzTraP2 interpolated the bands from 232 k-points that symmetry leaves distinct, and misses further points near the edges by about 2 meV. The crystal's lattice planes lie up to 16.1 Å apart, so each k-point near a band edge was put on a line of 16 across the zone, at right angles to those planes. As a check, the sums were repeated with lines of half as many, and with a Fourier series that is smoother from one line to the next, each time with other random shifts. That changes the given tables of Seebeck coefficients and conductivities by 2% or less, with a coefficient's size taken as at least 86 μV/K and at most 500. Any that it changes by over 5%, or doesn't give, is null, as is an axis's coefficient wherever its conductivity is. So is any mass or power factor that rests on one, or itself changes by over 10%, or whose best doping isn't settled.", "The values without an axis are for grains of all orientations side by side. It can conduct under 5% as well along c as it does at best, so the coefficient there is of little use.", "The highest power factor is sought among the dopings of 10¹⁷ to 10²¹ per cm³ that give the coefficient the carriers' own sign, and leave the Fermi level within 0.5 eV of the gap. At 900 K it is still rising at one of those limits."]}, "run_times": {"this_property": ["r²SCAN+SOC single point with band energies, 4 runs (36 atoms, 25 k-points): from 60 s (bands at 18 k-points) to 24 min (bands at 92 k-points) on 16 vCPUs, summing to 30 min.", "BoltzTraP2, band interpolation and Boltzmann transport, 3 runs (36 atoms, 29 bands): from 24 s (130 irreducible k-points) to 33 s (232 irreducible k-points) on 4 vCPUs (AMD EPYC), summing to 89 s.", "Together these used 8.1 vCPU-hours."]}}